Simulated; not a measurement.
{"formula": "Rb2Li3GaO4", "space_group": "Ibam", "property": "band gap", "method": {"name": "HSE06, without phonons or spin–orbit coupling, but for the values that name the coupling", "program": "dft", "known_error": "In our tests on crystals other than halides to which it gave 4 to 6 eV, HSE06 missed 14 measured band gaps by 0.4 eV on average, nearly always too narrow, and 28 edges of absorption by as much, either way."}, "notes": ["HSE06's band edges were sought on its k-mesh, at points where the ground state's bands lie at or near their edges, and where its own levels pointed to a narrower gap. So a place that symmetry doesn't fix is usually taken from those bands, and is only rough.", "Coordinates of k are in the reciprocal axes of the conventional cell."], "values": {"band_gap_eV": 5.32, "gap_type": "indirect", "valence_top_at": "near k = (0.45, 0, 0)", "conduction_bottom_at": "Γ", "least_direct_gap_eV": 5.45, "least_direct_gap_at": "Γ", "band_gap_with_spin_orbit_eV": 5.32}, "structure": {"cell": {"a": 4.891, "b": 9.716, "c": 11.381}, "sites": [["Rb", "8j", 0.2327, 0.1295, 0], ["Li", "4a", 0, 0, 0.25], ["Li", "8g", 0, 0.2399, 0.25], ["Ga", "4b", 0.5, 0, 0.25], ["O", "16k", 0.2348, 0.3811, 0.17]], "relaxed_in": "r²SCAN", "starting_structure": "a calculated one from the Materials Project"}, "ground_state": {"method": "r²SCAN", "program": "dft", "energy_above_hull_meV_per_atom": 0, "band_gap_eV": 4.39, "magnetic_order": "none"}, "notes_on_the_results": {"notes": ["Spin–orbit coupling doesn't change the gap in r²SCAN on this structure, and so is taken not to change HSE06's."]}, "run_times": {"this_property": ["HSE06 single point with band energies (20 atoms, 24 k-points, bands at 2 k-points): 11 s on 16 vCPUs (AMD EPYC).", "r²SCAN+SOC single point with band energies (20 atoms, 45 k-points, with a search for the band edges over many further k-points): 9 s on 16 vCPUs (AMD EPYC).", "Together these used 5.3 vCPU-minutes.", "Of these, the runs added for a study of the band edges with spin–orbit coupling (methods run: r²SCAN+SOC) used 2.4 vCPU-minutes.", "A calculation may also rest on runs that weren't added for it."]}}